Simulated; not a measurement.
{"formula": "KPO2NH", "space_group": "R-3", "property": "surface energy and band edges", "of": {"face": "(1 0 -1 1)", "termination": "O (out of O2N), with H at 0.54 Å, PNH at 1.42 Å, ON (out of O2N) at 2.12 Å and O at 2.31 Å beneath it as cut"}, "method": {"name": "r²SCAN on a slab, with HSE06 for the band edges that are marked so", "program": "dft", "known_error": "In our tests on ten faces, ionisation energies were on average 0.4 eV off in HSE06 and 0.8 in r²SCAN, and up to 1.1 and 1.7 too low (MgO), and seven faces' affinities 0.3 and 0.4 eV off on average, and up to 0.9 and 1.2; the surface energy is untested."}, "notes": ["The band edges are the crystal's own, and leave out the face's states in the gap.", "The cut isn't flat, but goes round some atoms.", "The slab is bare and stoichiometric. A learned potential (PET-OMat) chose its cut and starting positions, from which r²SCAN relaxed it, with its middle held. A reconstruction may have been missed.", "The remaining notes are on the crystal's structure and ground state.", "The gap in r²SCAN is typically 20 to 30% too narrow, by our tests."], "caution": "Some of these results are doubtful; see the notes after them.", "values": {"surface_energy_J_per_m2": 0.44, "ionisation_energy_eV": 7.83, "electron_affinity_eV": 1.75, "ionisation_energy_hse06_eV": 8.62, "electron_affinity_hse06_eV": 1.48, "gap_at_face_eV": 5.13, "filled_surface_states_above_valence_top_eV": 0.67, "empty_surface_states_below_conduction_bottom_eV": 0.27, "tensile_surface_stress_averaged_over_directions_N_per_m": -0.2, "outer_atoms_move_out_from_slab_middle_A": {"O": -0.14}}, "structure": {"cell": {"a": 12.641, "c": 10.174}, "sites": [["K", "18f", 0.0376, 0.2636, 0.0902], ["P", "18f", 0.0229, 0.1472, 0.6976], ["O", "18f", 0.029, 0.1749, 0.8411], ["O", "18f", 0.0392, 0.2437, 0.6], ["N", "18f", 0.0211, 0.1332, 0.3379], ["H", "18f", 0.0284, 0.1696, 0.43]], "relaxed_in": "r²SCAN", "starting_structure": "a calculated one from the Materials Project", "slab": {"atoms": 108, "thickness_A": 22.4, "surface_cell": {"a": 8.05, "b": 8.05, "gamma": 103.5}}}, "ground_state": {"method": "r²SCAN", "program": "dft", "energy_above_hull_meV_per_atom": 0, "magnetic_order": "none"}, "notes_on_the_results": {"notes": ["The gap is wider than any in our tests, so the band edges may be off by more than in those.", "The cut breaks 15.9 K–O (2.82 to 3.25 Å) bonds per nm², besides 3.2 K–N (3.31 Å) contacts and 9.5 H···O (1.94 Å) hydrogen bonds, for the two new faces together.", "Another cut of this face gives 0.38 J/m²."]}, "run_times": {"this_property": ["The learned potential PET-OMat, first guess at the structure, which DFT may not use (36 atoms): 10 s on 4 vCPUs (Intel Xeon).", "The learned potential PET-OMat, screening and relaxations of candidate slabs, 4 runs: from 2.1 min (at most 128 atoms, 1 face) to 8.8 min (at most 200 atoms, 6 faces) on 16 vCPUs, summing to 20 min.", "r²SCAN relaxation in a fixed cell, 7 runs (4 k-points, cell with vacuum): from 19 s (72 atoms, 5 steps) to 84 s (216 atoms, 5 steps) on 16 vCPUs (Intel Xeon), summing to 6.2 min.", "r²SCAN single point, 11 runs (cell with vacuum): from 11 s (72 atoms, 4 k-points) to 75 s (216 atoms, 4 k-points) on 16 vCPUs (Intel Xeon), summing to 6.3 min.", "r²SCAN single point, 3 runs (36 atoms): from 12 s (32 k-points) to 20 s (36 k-points) on 4 vCPUs, summing to 47 s.", "r²SCAN single point (72 atoms, 9 k-points, cell with vacuum): 14 s on 16 vCPUs (AMD EPYC).", "r²SCAN single point with band energies, 4 runs (cell with vacuum): from 64 s (108 atoms, 9 k-points, bands at 17 k-points) to 2.3 min (108 atoms, 9 k-points, bands at 20 k-points) on 16 vCPUs, summing to 6.8 min.", "r²SCAN single point with band energies (36 atoms, 3×3×3 k-mesh, bands at 1 k-point): 12 s on 4 vCPUs (Intel Xeon).", "HSE06 single point with band energies (36 atoms, 3×3×3 k-mesh, bands at 1 k-point): 22 s on 16 vCPUs (AMD EPYC).", "HSE06 single point, 4 runs (cell with vacuum): from 38 s (72 atoms, 4 k-points) to 1.8 min (144 atoms, 1 k-point) on 16 vCPUs, summing to 4.9 min.", "r²SCAN relaxation in a fixed cell (72 atoms, 4 k-points, cell with vacuum, 6 steps): 4 s on one H100 GPU.", "Together these used 12 vCPU-hours and 4 s of an H100.", "These runs were for 4 cuts of its faces together."]}}